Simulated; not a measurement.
{"formula": "Fr6SnCl8", "space_group": "R-3", "property": "band gap under pressure", "method": {"name": "r²SCAN+rVV10, from cells of slightly less and more volume with the shape and atoms relaxed, at 0 K", "program": "dft", "known_error": "In our tests of r²SCAN on nine mostly stiff crystals without moments, the gap's dE/d ln V was on average 1.0 eV from the measured one and its dE/dP 7 meV per GPa, though a soft crystal's error per GPa can be many times that."}, "notes": ["The slopes leave out spin–orbit coupling, which can change them.", "The remaining notes are on the crystal's structure and ground state.", "Nearly all the compounds of Fr from which the hull is built are copies of like elements' compounds, so a missing competing phase is likelier than usual.", "The gap of a halide in r²SCAN+rVV10 is typically 25 to 35% too narrow, by our tests."], "caution": "Some of these results are doubtful; see the notes after them.", "structure": {"cell": {"a": 10.048, "c": 20.325}, "sites": [["Fr", "18f", 0.0182, 0.4098, 0.9154], ["Sn", "3a", 0, 0, 0], ["Cl", "6c", 0, 0, 0.3448], ["Cl", "18f", 0.0085, 0.2409, 0.0782]], "relaxed_in": "r²SCAN+rVV10", "starting_structure": "a guess, made by putting other elements into another crystal's structure, with its cell estimated from like compounds, by learned potentials and a fit to DFT's volumes"}, "values": {"gap_slope_with_pressure_meV_per_GPa": -9.0, "gap_slope_with_log_volume_eV": 0.15, "least_direct_gap_slope_with_log_volume_eV": 0.17, "hydrostatic_bulk_modulus_GPa": 17.0}, "ground_state": {"method": "r²SCAN+rVV10", "program": "dft", "energy_above_hull_meV_per_atom": 43, "band_gap_eV": 3.9, "band_gap_with_spin_orbit_eV": 3.89, "magnetic_order": "none"}, "notes_on_the_results": {"notes": ["With 2% less and more volume (steps of 0.02 in ln V), and the shape and atoms relaxed, the pressure changes by +0.36 and −0.32 GPa, which is a bulk modulus of 17.0 GPa. Each 1% of volume changes a by 0.35% and c by 0.30%.", "The r²SCAN+rVV10 gap changes by −6 meV when squeezed and by 0 meV when stretched, so dE/d ln V is 0.15 eV and dE/dP is −9.0 meV per GPa. The two sides differ, so that slope is rough.", "The least direct gap changes by −6 meV when squeezed and by +1 meV when stretched, so its dE/d ln V is 0.17 eV and its dE/dP is −10.1 meV per GPa. The two sides differ, so that slope is rough.", "A slope of under 1 eV in the volume is within the method's error, so even its sign is unsure."]}, "run_times": {"this_property": ["r²SCAN+rVV10 relaxation in a fixed cell, 5 runs (15 atoms, 81 k-points): from 34 s (1 step) to 75 s (4 steps) on 16 vCPUs, summing to 4.5 min.", "r²SCAN+rVV10 single point with band energies, 3 runs (15 atoms, 3×3×3 k-mesh, bands at 31 k-points): 24 to 27 s each on 16 vCPUs, summing to 76 s.", "Together these used 91 vCPU-minutes."]}}